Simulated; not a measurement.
{"material": "amorphous Al₂Hf₂O₇ on GaAs", "family": "amorphous insulators on silicon, germanium and other cubic channels", "design": {"channel": "GaAs", "host": "Hf", "guest": "Al", "share": 0.5, "nitrogen": 0}, "what": "one periodic stack of amorphous Al₂Hf₂O₇ and GaAs(001), with two interfaces", "formula": "Al26Ga48Hf26As40O103", "method": "A stack is periodic, with two abrupt interfaces on GaAs(001), and has no native oxide, interlayer, hydrogen or fixed charge. Both of the channel's faces end in Ga. The insulator has just enough extra anions to take the electrons of the faces' cut bonds. The insulator was melted and quenched between the faces by the learned potential PET-MAD, with every mass set to 25 u, under restraints that keep the channel whole, its back bonds free of anions, the anions apart and the film unpolarised. Then r²SCAN relaxed it for up to about eight steps at one k-point, with the channel's inner planes held, and lined up the two sides by the potentials at their atoms. The insulator's edges are medians over 6 cells of the glass alone, which PET-MAD quenched and r²SCAN relaxed. They are from PBE0 with 1/ε∞ of exact exchange, in one snapshot of PET-MAD's zero-point and 300 K vibrations. The channel's edges are HSE06's at r²SCAN's lattice, with the valence edge raised as spin–orbit coupling raises r²SCAN's. The code is our DFT code, but for the channel's lattice and spin–orbit shift and the glass's ε∞, which are VASP's.", "check_against_measurements": {"summary": "This method failed its check, against internal photoemission from one group on 12 channels and photoemission from seven groups on silicon. Between channels, a change in the insulator's conduction edge over the channel's valence edge was 0.68 eV off (root mean square), where 0.5 was allowed and predicting no change gives 0.70. A change of insulator was 0.69 eV off for electrons, against 0.64, and 0.87 for holes, against 0.92. Without silica, both were about twice as far off as predicting no change. Against internal photoemission, the conduction edges of insulators other than silica lay 0.5 eV too low on silicon, on average, and 0.5 eV too high on germanium. Barriers for holes were 0.7 eV too high on average, and Al₂O₃'s and HfO₂'s on silicon 0.9 to 2.3 eV too high. Nine of the alloy channels weren't compared, SiGe among them. The channel's gap, which the barrier for electrons subtracts, is unchecked, as are the density, the permittivity and the bonds.", "properties": {}}, "caveats": ["The potential feels no long-range field, and it sets where the ions near the interface end up, and so the interface's dipole. Melting eight pairs again in r²SCAN moved their mean barriers by up to 0.7 eV, and the standard errors leave that out.", "A stack has a gap if r²SCAN gives it over 0.3 eV at its one k-point. The others are averaged in, and the mean is unsound if they are the majority.", "By our own rule, a cell is partly crystallised if its cations' strongest Bragg peak is over half a perfect crystal's. Glassy ones have 0.15 to 0.4 of it, and some lie between.", "The hybrid's gaps of these glasses can miss those of real films by about 2 eV either way. Silica's is 9.9 eV against a measured 8.9 (Afanas'ev and Stesmans, 2000)."], "against_photoemission": "This very pair wasn't compared. In the check's Al₂O₃ on GaAs, the insulator's conduction edge over the channel's valence edge is 0.12 eV below one group's measured value, and the barrier for holes is 1.19 eV above what follows from that group's gap of the insulator. In the check's AlLaO₃ on GaAs, the insulator's conduction edge over the channel's valence edge is 0.48 eV above one group's measured value, and the barrier for holes is 0.13 eV below what follows from that group's gap of the insulator. This design may miss by another amount.", "this_stack": {"electron_barrier_ev": 2.314, "hole_barrier_ev": 3.097, "r2scan_gap_at_one_k_point_ev": 1.711}, "mean_of_all_stacks": {"electron_barrier_ev": 2.198, "hole_barrier_ev": 3.213, "percent_with_a_gap": 100.0}, "partly_crystallised": false, "strongest_bragg_peak_of_the_cations": 0.223, "mean_atom_of_the_channel_faces": {"bonds_to_insulator_anions": 2.0, "bonds_to_insulator_cations": 0.188, "bonds_along_the_face": 0.0, "share_with_under_four_bonds": 0.062}, "largest_force_left_ev_angstrom": 0.068, "quench_ps": 14.1, "structure_from_learned_potential": {"lattice_angstrom": [[11.336, 0.0, 0.0], [0.0, 11.336, 0.0], [0.0, 0.0, 31.25]], "sites_fractional": [["Ga", 0.0396, 0.0035, 0.4513], ["Ga", 0.2508, 0.2105, 0.4545], ["Ga", 0.0514, 0.5211, 0.4691], ["Ga", 0.2746, 0.7325, 0.4563], ["Ga", 0.47, 0.9645, 0.4515], ["Ga", 0.7244, 0.2223, 0.4512], ["Ga", 0.5116, 0.5344, 0.4602], ["Ga", 0.7551, 0.7394, 0.4512], ["As", 0.134, 0.3707, 0.417], ["As", 0.3845, 0.1167, 0.4051], ["As", 0.1362, 0.8588, 0.4075], ["As", 0.3868, 0.6214, 0.4045], ["As", 0.6235, 0.3812, 0.4136], ["As", 0.8843, 0.1231, 0.4116], ["As", 0.6284, 0.8713, 0.4091], ["As", 0.8974, 0.6176, 0.4144], ["Ga", 0.0019, 0.2556, 0.3656], ["Ga", 0.2482, 0.9941, 0.3624], ["Ga", 0.0007, 0.7492, 0.3636], ["Ga", 0.2502, 0.4948, 0.3648], ["Ga", 0.5062, 0.2551, 0.3634], ["Ga", 0.7532, 0.0031, 0.3639], ["Ga", 0.5042, 0.7524, 0.361], ["Ga", 0.7571, 0.4995, 0.3667], ["As", 0.125, 0.125, 0.3174], ["As", 0.375, 0.375, 0.3174], ["As", 0.125, 0.625, 0.3174], ["As", 0.375, 0.875, 0.3174], ["As", 0.625, 0.125, 0.3174], ["As", 0.875, 0.375, 0.3174], ["As", 0.625, 0.625, 0.3174], ["As", 0.875, 0.875, 0.3174], ["Ga", 0.0, 0.0, 0.2721], ["Ga", 0.25, 0.25, 0.2721], ["Ga", 0.0, 0.5, 0.2721], ["Ga", 0.25, 0.75, 0.2721], ["Ga", 0.5, 0.0, 0.2721], ["Ga", 0.75, 0.25, 0.2721], ["Ga", 0.5, 0.5, 0.2721], ["Ga", 0.75, 0.75, 0.2721], ["As", 0.125, 0.375, 0.2267], ["As", 0.375, 0.125, 0.2267], ["As", 0.125, 0.875, 0.2267], ["As", 0.375, 0.625, 0.2267], ["As", 0.625, 0.375, 0.2267], ["As", 0.875, 0.125, 0.2267], ["As", 0.625, 0.875, 0.2267], ["As", 0.875, 0.625, 0.2267], ["Ga", 0.0, 0.25, 0.1814], ["Ga", 0.25, 0.0, 0.1814], ["Ga", 0.0, 0.75, 0.1814], ["Ga", 0.25, 0.5, 0.1814], ["Ga", 0.5, 0.25, 0.1814], ["Ga", 0.75, 0.0, 0.1814], ["Ga", 0.5, 0.75, 0.1814], ["Ga", 0.75, 0.5, 0.1814], ["As", 0.125, 0.125, 0.136], ["As", 0.375, 0.375, 0.136], ["As", 0.125, 0.625, 0.136], ["As", 0.375, 0.875, 0.136], ["As", 0.625, 0.125, 0.136], ["As", 0.875, 0.375, 0.136], ["As", 0.625, 0.625, 0.136], ["As", 0.875, 0.875, 0.136], ["Ga", 0.9895, 0.011, 0.0909], ["Ga", 0.2373, 0.2553, 0.0913], ["Ga", 0.0, 0.5018, 0.0892], ["Ga", 0.2458, 0.7493, 0.0922], ["Ga", 0.4995, 0.0062, 0.0927], ["Ga", 0.7487, 0.2485, 0.0895], ["Ga", 0.4951, 0.5084, 0.0914], ["Ga", 0.7405, 0.7594, 0.0875], ["As", 0.108, 0.3629, 0.0415], ["As", 0.3665, 0.1285, 0.0504], ["As", 0.1188, 0.8828, 0.0511], ["As", 0.3629, 0.6249, 0.0456], ["As", 0.622, 0.381, 0.0484], ["As", 0.8654, 0.1242, 0.0382], ["As", 0.6154, 0.8975, 0.0426], ["As", 0.8824, 0.6367, 0.0435], ["Ga", 0.9619, 0.2612, 0.9875], ["Ga", 0.2542, 0.9938, 0.0075], ["Ga", 0.9916, 0.7893, 0.9997], ["Ga", 0.2562, 0.4732, 0.0037], ["Ga", 0.4847, 0.2585, 0.0083], ["Ga", 0.7605, 0.9881, 0.9865], ["Ga", 0.4538, 0.7883, 0.0059], ["Ga", 0.767, 0.4895, 0.007], ["O", 0.4312, 0.4461, 0.5015], ["O", 0.5364, 0.5701, 0.6737], ["O", 0.2675, 0.6686, 0.8842], ["O", 0.6414, 0.4599, 0.8805], ["O", 0.6575, 0.4434, 0.6264], ["O", 0.5145, 0.2714, 0.5689], ["Hf", 0.8636, 0.9386, 0.545], ["O", 0.1774, 0.3839, 0.6814], ["O", 0.4023, 0.3971, 0.6455], ["O", 0.1747, 0.6078, 0.5782], ["O", 0.6521, 0.1683, 0.4979], ["O", 0.2137, 0.5792, 0.787], ["O", 0.2286, 0.9388, 0.8831], ["O", 0.7018, 0.5825, 0.5655], ["O", 0.4585, 0.5506, 0.9315], ["O", 0.8763, 0.3241, 0.8731], ["O", 0.4024, 0.6184, 0.5877], ["Al", 0.0675, 0.1534, 0.5911], ["O", 0.1864, 0.6102, 0.4848], ["Hf", 0.3945, 0.6232, 0.7711], ["O", 0.956, 0.9442, 0.4937], ["O", 0.1648, 0.085, 0.4771], ["O", 0.9697, 0.6239, 0.8047], ["Hf", 0.1215, 0.1039, 0.9005], ["O", 0.1753, 0.0249, 0.9564], ["O", 0.6029, 0.0988, 0.7772], ["Hf", 0.8839, 0.5845, 0.7458], ["O", 0.6951, 0.1868, 0.6075], ["O", 0.868, 0.8668, 0.9695], ["O", 0.1018, 0.8407, 0.7949], ["Hf", 0.6616, 0.8152, 0.6903], ["Al", 0.4405, 0.8154, 0.5277], ["Al", 0.5858, 0.6374, 0.9402], ["Al", 0.639, 0.5471, 0.714], ["O", 0.3111, 0.8463, 0.559], ["O", 0.2553, 0.8592, 0.7208], ["O", 0.8951, 0.2129, 0.7172], ["O", 0.0896, 0.3172, 0.5878], ["O", 0.8042, 0.0316, 0.8302], ["Hf", 0.1451, 0.6895, 0.8301], ["Al", 0.6395, 0.2178, 0.8119], ["Hf", 0.3948, 0.9587, 0.8491], ["O", 0.0198, 0.494, 0.7301], ["O", 0.4704, 0.9736, 0.9052], ["Al", 0.7639, 0.2971, 0.7248], ["O", 0.721, 0.6764, 0.7262], ["O", 0.1126, 0.191, 0.7377], ["O", 0.0964, 0.5286, 0.8635], ["O", 0.5809, 0.7417, 0.9777], ["O", 0.9263, 0.5575, 0.6092], ["O", 0.7406, 0.0633, 0.932], ["O", 0.8032, 0.4829, 0.7982], ["O", 0.8585, 0.3574, 0.5844], ["O", 0.7901, 0.8033, 0.8855], ["O", 0.322, 0.4361, 0.8838], ["Al", 0.4013, 0.8202, 0.6881], ["Hf", 0.7871, 0.4461, 0.9112], ["O", 0.9624, 0.9827, 0.8947], ["O", 0.0106, 0.1293, 0.8423], ["Al", 0.6764, 0.6902, 0.5278], ["O", 0.8228, 0.8768, 0.6718], ["O", 0.9661, 0.0213, 0.7689], ["O", 0.565, 0.7614, 0.5567], ["O", 0.2374, 0.2102, 0.8795], ["Hf", 0.1721, 0.4208, 0.7444], ["O", 0.8693, 0.5688, 0.8803], ["O", 0.3315, 0.5042, 0.7267], ["O", 0.0436, 0.9857, 0.6923], ["Hf", 0.2398, 0.3351, 0.6263], ["Al", 0.2085, 0.8745, 0.9353], ["O", 0.1847, 0.5137, 0.9549], ["Hf", 0.5667, 0.294, 0.6316], ["O", 0.0373, 0.3471, 0.7944], ["O", 0.5415, 0.7198, 0.893], ["O", 0.2989, 0.3926, 0.5643], ["O", 0.8617, 0.8245, 0.797], ["O", 0.7796, 0.7901, 0.5077], ["O", 0.6799, 0.1884, 0.8664], ["O", 0.3773, 0.3661, 0.9822], ["O", 0.3231, 0.7911, 0.8101], ["Hf", 0.9153, 0.7313, 0.6376], ["O", 0.9737, 0.1736, 0.6386], ["Hf", 0.5732, 0.6467, 0.612], ["Al", 0.3862, 0.5344, 0.675], ["Al", 0.8593, 0.7036, 0.8417], ["O", 0.6356, 0.2498, 0.6975], ["O", 0.3219, 0.8598, 0.9764], ["Al", 0.4143, 0.4024, 0.9292], ["O", 0.341, 0.1981, 0.5064], ["O", 0.539, 0.3348, 0.8152], ["O", 0.3655, 0.1465, 0.7282], ["Al", 0.1628, 0.8957, 0.6767], ["Hf", 0.2823, 0.0199, 0.5281], ["O", 0.7039, 0.9845, 0.5628], ["O", 0.9986, 0.775, 0.8648], ["O", 0.3019, 0.9228, 0.6477], ["Hf", 0.6303, 0.5046, 0.8182], ["O", 0.269, 0.0262, 0.7954], ["Hf", 0.3029, 0.5571, 0.5368], ["O", 0.5587, 0.1603, 0.9723], ["O", 0.9189, 0.8256, 0.5872], ["O", 0.6388, 0.6291, 0.4772], ["O", 0.4726, 0.2798, 0.9046], ["Hf", 0.3711, 0.2865, 0.8452], ["O", 0.7054, 0.5502, 0.956], ["O", 0.3325, 0.8847, 0.4762], ["Hf", 0.5839, 0.0981, 0.5504], ["O", 0.7662, 0.4523, 0.7157], ["O", 0.3989, 0.6808, 0.5011], ["Hf", 0.8467, 0.1355, 0.8847], ["Al", 0.2048, 0.5283, 0.9019], ["Al", 0.3504, 0.0651, 0.6274], ["O", 0.9525, 0.7247, 0.7112], ["O", 0.4999, 0.9661, 0.5111], ["Hf", 0.9706, 0.9366, 0.8276], ["Al", 0.019, 0.1441, 0.6916], ["Al", 0.6484, 0.7868, 0.8609], ["O", 0.3229, 0.6793, 0.664], ["O", 0.7352, 0.6902, 0.641], ["Al", 0.9949, 0.4377, 0.5728], ["O", 0.4611, 0.5804, 0.8301], ["O", 0.8531, 0.3799, 0.9714], ["Al", 0.24, 0.8847, 0.775], ["Al", 0.2521, 0.1579, 0.7638], ["O", 0.99, 0.1917, 0.9335], ["O", 0.4466, 0.1241, 0.844], ["O", 0.5825, 0.9, 0.8297], ["O", 0.9239, 0.111, 0.5658], ["O", 0.7744, 0.2553, 0.782], ["Hf", 0.9522, 0.196, 0.7815], ["O", 0.4054, 0.0618, 0.5749], ["O", 0.461, 0.7388, 0.7327], ["Al", 0.7834, 0.4893, 0.5993], ["O", 0.2257, 0.163, 0.6323], ["O", 0.4708, 0.1416, 0.6513], ["O", 0.1548, 0.0459, 0.5666], ["Al", 0.9277, 0.8388, 0.915], ["O", 0.2741, 0.2976, 0.7896], ["Al", 0.6873, 0.9722, 0.7946], ["Hf", 0.5228, 0.1078, 0.7147], ["Al", 0.419, 0.6239, 0.8811], ["O", 0.5171, 0.9383, 0.7028], ["Hf", 0.9547, 0.4551, 0.8345], ["Hf", 0.5601, 0.1233, 0.9114], ["Hf", 0.2536, 0.7368, 0.6081], ["Al", 0.4059, 0.3187, 0.5332], ["O", 0.5528, 0.5253, 0.7597], ["O", 0.5255, 0.7905, 0.647], ["O", 0.9978, 0.4715, 0.5194], ["O", 0.1043, 0.7856, 0.6425], ["O", 0.7286, 0.9248, 0.7422], ["O", 0.7022, 0.6712, 0.8284], ["Al", 0.8467, 0.2068, 0.6009], ["O", 0.0706, 0.797, 0.9452], ["Hf", 0.9036, 0.8878, 0.7302]]}, "structure_after_r2scan": {"lattice_angstrom": [[11.336, 0.0, 0.0], [0.0, 11.336, 0.0], [0.0, 0.0, 31.25]], "sites_fractional": [["Ga", 0.0367, 0.0066, 0.4503], ["Ga", 0.2485, 0.2133, 0.4528], ["Ga", 0.0484, 0.5246, 0.4673], ["Ga", 0.2724, 0.7366, 0.4552], ["Ga", 0.4667, 0.9662, 0.4504], ["Ga", 0.7225, 0.2228, 0.4498], ["Ga", 0.5132, 0.5291, 0.4569], ["Ga", 0.7518, 0.7383, 0.4493], ["As", 0.1332, 0.3725, 0.4159], ["As", 0.383, 0.1183, 0.4042], ["As", 0.1336, 0.861, 0.4067], ["As", 0.385, 0.6225, 0.404], ["As", 0.6248, 0.3803, 0.4116], ["As", 0.8827, 0.1247, 0.4111], ["As", 0.6261, 0.8726, 0.4086], ["As", 0.8962, 0.6183, 0.4131], ["Ga", 0.0026, 0.2563, 0.3652], ["Ga", 0.248, 0.9942, 0.3621], ["Ga", 0.0004, 0.7497, 0.363], ["Ga", 0.2501, 0.4956, 0.3644], ["Ga", 0.5052, 0.2545, 0.3627], ["Ga", 0.7528, 0.0029, 0.3637], ["Ga", 0.5034, 0.7517, 0.3609], ["Ga", 0.7577, 0.5009, 0.3656], ["As", 0.125, 0.125, 0.3174], ["As", 0.375, 0.375, 0.3174], ["As", 0.125, 0.625, 0.3174], ["As", 0.375, 0.875, 0.3174], ["As", 0.625, 0.125, 0.3174], ["As", 0.875, 0.375, 0.3174], ["As", 0.625, 0.625, 0.3174], ["As", 0.875, 0.875, 0.3174], ["Ga", 0.0, 0.0, 0.2721], ["Ga", 0.25, 0.25, 0.2721], ["Ga", 0.0, 0.5, 0.2721], ["Ga", 0.25, 0.75, 0.2721], ["Ga", 0.5, 0.0, 0.2721], ["Ga", 0.75, 0.25, 0.2721], ["Ga", 0.5, 0.5, 0.2721], ["Ga", 0.75, 0.75, 0.2721], ["As", 0.125, 0.375, 0.2267], ["As", 0.375, 0.125, 0.2267], ["As", 0.125, 0.875, 0.2267], ["As", 0.375, 0.625, 0.2267], ["As", 0.625, 0.375, 0.2267], ["As", 0.875, 0.125, 0.2267], ["As", 0.625, 0.875, 0.2267], ["As", 0.875, 0.625, 0.2267], ["Ga", 0.0, 0.25, 0.1814], ["Ga", 0.25, 0.0, 0.1814], ["Ga", 0.0, 0.75, 0.1814], ["Ga", 0.25, 0.5, 0.1814], ["Ga", 0.5, 0.25, 0.1814], ["Ga", 0.75, 0.0, 0.1814], ["Ga", 0.5, 0.75, 0.1814], ["Ga", 0.75, 0.5, 0.1814], ["As", 0.125, 0.125, 0.136], ["As", 0.375, 0.375, 0.136], ["As", 0.125, 0.625, 0.136], ["As", 0.375, 0.875, 0.136], ["As", 0.625, 0.125, 0.136], ["As", 0.875, 0.375, 0.136], ["As", 0.625, 0.625, 0.136], ["As", 0.875, 0.875, 0.136], ["Ga", 0.99, 0.0103, 0.0903], ["Ga", 0.237, 0.2551, 0.0909], ["Ga", 1.0, 0.5015, 0.0886], ["Ga", 0.2472, 0.7475, 0.0915], ["Ga", 0.5002, 0.0053, 0.0921], ["Ga", 0.7489, 0.2477, 0.089], ["Ga", 0.4954, 0.5077, 0.0909], ["Ga", 0.7419, 0.7581, 0.0874], ["As", 0.107, 0.362, 0.0404], ["As", 0.3656, 0.1269, 0.0497], ["As", 0.1185, 0.8811, 0.05], ["As", 0.365, 0.6248, 0.0437], ["As", 0.6213, 0.3793, 0.0473], ["As", 0.8641, 0.1217, 0.037], ["As", 0.6169, 0.8947, 0.0421], ["As", 0.8822, 0.6364, 0.0422], ["Ga", 0.9588, 0.2602, 0.9858], ["Ga", 0.2527, 0.9936, 0.0061], ["Ga", 0.991, 0.7896, 0.9979], ["Ga", 0.2567, 0.4719, 0.0026], ["Ga", 0.4836, 0.2562, 0.0073], ["Ga", 0.7578, 0.9848, 0.9848], ["Ga", 0.4543, 0.7903, 0.0037], ["Ga", 0.7652, 0.4894, 0.0058], ["O", 0.4297, 0.4479, 0.4991], ["O", 0.5349, 0.5694, 0.6716], ["O", 0.2664, 0.6658, 0.8815], ["O", 0.6395, 0.4586, 0.8789], ["O", 0.659, 0.4391, 0.626], ["O", 0.5127, 0.2738, 0.5667], ["Hf", 0.8627, 0.9341, 0.5426], ["O", 0.1799, 0.3902, 0.6791], ["O", 0.402, 0.3967, 0.6424], ["O", 0.1728, 0.6121, 0.5751], ["O", 0.643, 0.1682, 0.4945], ["O", 0.2131, 0.5784, 0.7843], ["O", 0.2265, 0.9376, 0.8811], ["O", 0.6979, 0.5776, 0.5633], ["O", 0.4577, 0.5499, 0.9306], ["O", 0.8719, 0.3233, 0.8724], ["O", 0.4005, 0.6206, 0.5852], ["Al", 0.0635, 0.1538, 0.5878], ["O", 0.1838, 0.6114, 0.4821], ["Hf", 0.3963, 0.6249, 0.7687], ["O", 0.9586, 0.9374, 0.492], ["O", 0.1602, 0.0906, 0.4753], ["O", 0.9689, 0.6186, 0.8033], ["Hf", 0.1188, 0.1035, 0.8985], ["O", 0.1746, 0.026, 0.9547], ["O", 0.6003, 0.0981, 0.7751], ["Hf", 0.8828, 0.5812, 0.7443], ["O", 0.6911, 0.1833, 0.6039], ["O", 0.8666, 0.8649, 0.9676], ["O", 0.1018, 0.8379, 0.7932], ["Hf", 0.6563, 0.8114, 0.6899], ["Al", 0.4404, 0.8164, 0.5276], ["Al", 0.5834, 0.6401, 0.9381], ["Al", 0.639, 0.5426, 0.7113], ["O", 0.3098, 0.8492, 0.5576], ["O", 0.2542, 0.8564, 0.7186], ["O", 0.8939, 0.2097, 0.7143], ["O", 0.087, 0.3171, 0.5854], ["O", 0.8001, 0.0252, 0.8282], ["Hf", 0.1434, 0.6862, 0.8282], ["Al", 0.6403, 0.2161, 0.8097], ["Hf", 0.3925, 0.9565, 0.8472], ["O", 0.0186, 0.491, 0.7285], ["O", 0.4684, 0.9716, 0.903], ["Al", 0.7634, 0.2938, 0.7226], ["O", 0.7206, 0.6717, 0.7239], ["O", 0.1103, 0.1872, 0.7349], ["O", 0.0956, 0.5241, 0.8617], ["O", 0.5777, 0.7549, 0.9715], ["O", 0.9233, 0.5544, 0.6067], ["O", 0.7387, 0.0617, 0.9304], ["O", 0.8022, 0.4788, 0.7967], ["O", 0.8549, 0.3542, 0.5812], ["O", 0.789, 0.8018, 0.8829], ["O", 0.3239, 0.4383, 0.8819], ["Al", 0.3996, 0.8203, 0.6858], ["Hf", 0.784, 0.4469, 0.9102], ["O", 0.9606, 0.9805, 0.8925], ["O", 0.0063, 0.1272, 0.84], ["Al", 0.6749, 0.6867, 0.5259], ["O", 0.8195, 0.8725, 0.6707], ["O", 0.9639, 0.0176, 0.7668], ["O", 0.5655, 0.76, 0.555], ["O", 0.2336, 0.2103, 0.8765], ["Hf", 0.1733, 0.4242, 0.7428], ["O", 0.8675, 0.5672, 0.8787], ["O", 0.3336, 0.505, 0.7248], ["O", 0.0421, 0.9836, 0.6899], ["Hf", 0.2368, 0.3368, 0.6241], ["Al", 0.207, 0.8759, 0.934], ["O", 0.1853, 0.5116, 0.9534], ["Hf", 0.5638, 0.2929, 0.6296], ["O", 0.0365, 0.3452, 0.7928], ["O", 0.5397, 0.7139, 0.8891], ["O", 0.296, 0.3944, 0.5617], ["O", 0.8639, 0.8176, 0.794], ["O", 0.7788, 0.7863, 0.5058], ["O", 0.6773, 0.1843, 0.8641], ["O", 0.3766, 0.364, 0.9807], ["O", 0.3243, 0.7903, 0.807], ["Hf", 0.9125, 0.7289, 0.6364], ["O", 0.9705, 0.1707, 0.6355], ["Hf", 0.5717, 0.6462, 0.6102], ["Al", 0.3845, 0.533, 0.6727], ["Al", 0.8585, 0.6998, 0.8401], ["O", 0.6349, 0.2476, 0.6951], ["O", 0.3191, 0.8593, 0.975], ["Al", 0.414, 0.4014, 0.9279], ["O", 0.3408, 0.1996, 0.504], ["O", 0.5395, 0.3326, 0.813], ["O", 0.3636, 0.1483, 0.7255], ["Al", 0.1611, 0.8937, 0.6748], ["Hf", 0.281, 0.0218, 0.5256], ["O", 0.7036, 0.9853, 0.558], ["O", 0.9973, 0.7717, 0.863], ["O", 0.2996, 0.9234, 0.6456], ["Hf", 0.6292, 0.5021, 0.8162], ["O", 0.2665, 0.0256, 0.7926], ["Hf", 0.3014, 0.5597, 0.5343], ["O", 0.5557, 0.1582, 0.9705], ["O", 0.915, 0.8233, 0.586], ["O", 0.6364, 0.6282, 0.4748], ["O", 0.4698, 0.2777, 0.9027], ["Hf", 0.3702, 0.2851, 0.8433], ["O", 0.7024, 0.5522, 0.9551], ["O", 0.3255, 0.8918, 0.4731], ["Hf", 0.5817, 0.0993, 0.5485], ["O", 0.7665, 0.4487, 0.7139], ["O", 0.3936, 0.6876, 0.4996], ["Hf", 0.8437, 0.1327, 0.8827], ["Al", 0.2028, 0.527, 0.9004], ["Al", 0.3478, 0.0659, 0.6253], ["O", 0.9515, 0.7211, 0.7092], ["O", 0.4967, 0.9644, 0.5097], ["Hf", 0.9671, 0.9331, 0.8255], ["Al", 0.0167, 0.1407, 0.6884], ["Al", 0.6467, 0.7842, 0.8583], ["O", 0.322, 0.6783, 0.6618], ["O", 0.7326, 0.6876, 0.639], ["Al", 0.9908, 0.4359, 0.5702], ["O", 0.4591, 0.5765, 0.8274], ["O", 0.8501, 0.3794, 0.9701], ["Al", 0.2384, 0.8836, 0.7729], ["Al", 0.2505, 0.1576, 0.7612], ["O", 0.9878, 0.1904, 0.9317], ["O", 0.4426, 0.1224, 0.8419], ["O", 0.5789, 0.8965, 0.8271], ["O", 0.9217, 0.1099, 0.5621], ["O", 0.7753, 0.251, 0.7796], ["Hf", 0.9544, 0.1935, 0.7784], ["O", 0.4031, 0.0646, 0.5727], ["O", 0.4659, 0.7381, 0.7295], ["Al", 0.7808, 0.486, 0.5973], ["O", 0.2257, 0.1657, 0.6311], ["O", 0.4702, 0.1396, 0.649], ["O", 0.1545, 0.0482, 0.5646], ["Al", 0.9266, 0.8371, 0.9132], ["O", 0.2729, 0.297, 0.7872], ["Al", 0.6823, 0.9715, 0.7927], ["Hf", 0.5203, 0.1078, 0.7124], ["Al", 0.4171, 0.6159, 0.879], ["O", 0.5131, 0.9388, 0.7009], ["Hf", 0.9525, 0.45, 0.8336], ["Hf", 0.5577, 0.1212, 0.9098], ["Hf", 0.2519, 0.738, 0.606], ["Al", 0.4041, 0.321, 0.5312], ["O", 0.5536, 0.5246, 0.7575], ["O", 0.5234, 0.7907, 0.6448], ["O", 0.9941, 0.4704, 0.5169], ["O", 0.1021, 0.7845, 0.6405], ["O", 0.7247, 0.9204, 0.7411], ["O", 0.702, 0.6693, 0.8257], ["Al", 0.8427, 0.2032, 0.5976], ["O", 0.0695, 0.7978, 0.9435], ["Hf", 0.9003, 0.8831, 0.7288]]}, "definitions": "The barrier for holes is the channel's valence edge less the insulator's, and that for electrons is the insulator's conduction edge less the channel's. By our own rule, the glass's valence edge passes over one filled level for every 20 anions, which in oxides usually puts it 0.2 to 0.7 eV under the highest, and with nitrogen can put it further. Its conduction edge passes over up to as many empty levels that are spread over fewer than ten atoms.", "run_times": ["r²SCAN and HSE06 on the channel's crystal in our DFT code (8 atoms): 46 s on 16 vCPUs (Intel Xeon).", "melt, quench and vibrations of the glass with PET-MAD, 6 runs (110 atoms): 1,183 to 3,055 s each on 4 vCPUs (AMD EPYC, Intel Xeon).", "r²SCAN relaxation of the glass in our DFT code, 6 runs (110 atoms): 103 to 421 s each on 16 vCPUs (AMD EPYC, Intel Xeon).", "levels of the glass in our DFT code, once with HSE06 and twice with dielectric-dependent PBE0, 6 runs (110 atoms): 289 to 497 s each on 16 vCPUs (AMD EPYC).", "melt and quench of the insulator on the channel with PET-MAD, 10 runs (243 atoms): 482 to 1,352 s each on 16 vCPUs (AMD EPYC, Intel Xeon).", "r²SCAN relaxation of the stack in our DFT code, 10 runs (243 atoms): 328 to 723 s each on 16 vCPUs (AMD EPYC, Intel Xeon)."]}